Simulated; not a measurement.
{"formula": "MgGeTe2", "space_group": "R-3m", "property": "point defect", "of": {"defect": "Mg on Ge's site"}, "method": {"name": "HSE06 supercell at one k-point, with the atoms held where r²SCAN+rVV10 left them after a search in PBEsol, and corrected for its size", "program": "VASP 6.6.1, with our DFT code for the band gap and the permittivities, and pydefect 0.10.1 for the correction"}, "notes": ["Charges from +2 to −2 were calculated, in a supercell of 48 atoms whose images lie 11.1 Å apart. There, at one mean-value k-point, away from Γ, VASP relaxed 15 defect structures with PBEsol, and then, with r²SCAN+rVV10, the best at each charge that the defect held. A relaxation stops, often at its first step in the second functional, once it is predicted to gain under 4 meV more in the first or 8 meV in the second, and that gain is counted. One that runs out of steps may have up to 50 meV left. The size correction (after Kumagai and Oba) uses a static permittivity of 61 to over 200 by axis.", "An electron that might trap itself beside it wasn't sought. Only the nearest neighbours are listed, so longer bonds may be left out."], "caution": "The crystal's structure or ground state is in some doubt; see the notes after the results.", "values": {"host_band_gap_eV": 0.63, "stable_charges": [0], "transition_levels": []}, "structure": {"cell": {"a": 4.226, "c": 20.531}, "sites": [["Mg", "3a", 0, 0, 0], ["Ge", "3b", 0, 0, 0.5], ["Te", "6c", 0, 0, 0.2508]], "relaxed_in": "r²SCAN+rVV10", "starting_structure": "a calculated one from the Alexandria database"}, "ground_state": {"method": "r²SCAN+rVV10", "program": "our DFT code", "energy_above_hull_meV_per_atom": 80, "magnetic_order": "none"}, "notes_on_the_results": {"notes": ["VASP then ran HSE06 on one of the defect's structures and on the perfect cell, with the atoms held. Those are the states that were stable in r²SCAN or might become so, and the hybrid hasn't tested any other charge. The valence-band top is the perfect cell's highest level, moved by r²SCAN's step from its k-point to the true top, and the gap of 0.6 eV is HSE06's by our DFT code. These values leave out spin–orbit coupling, which narrows the ground state's gap by 0.07 eV.", "The defect is neutral at every Fermi level, with no level found in the gap. No positive state was found to be stable in the gap. No negative state was found to be stable in the gap.", "Counting from the valence-band top, the study from r²SCAN+rVV10's energies, in the same gap, has no level in the gap.", "At a charge of 0, it has 6 Te at 3.01 Å, where Ge had 6 Te at 2.99 Å.", "The remaining notes are on the crystal's structure and ground state.", "In r²SCAN+rVV10, a gap as narrow as this crystal's is often half the real one, or less."], "on_the_method": {"known_error": "This sort of defect wasn't checked systematically, but donors' levels deeper than 0.1 eV were 0.3 eV from measured ones on average, and anion vacancies' 0.5 eV."}}, "run_times": {"this_property": ["Our DFT code, r²SCAN single point, 2 runs (4 atoms): 5 s (108 k-points) and 5 s (392 k-points) on 4 vCPUs (AMD EPYC).", "Our DFT code, r²SCAN single point with band energies, 5 runs (4 atoms): from 5 s (242 k-points, bands at 19 k-points) to 9 s (242 k-points, bands at 150 k-points) on 4 vCPUs, summing to 33 s.", "Our DFT code, HSE06 single point with band energies (4 atoms, 196 k-points, bands at 7 k-points): 70 s on 16 vCPUs (Intel Xeon).", "Our DFT code, r²SCAN DFPT Γ-point phonons, permittivity and Born charges with their ground state (4 atoms, 196 k-points, 784-point k-mesh for the density and further k-points of its own for the field's response): 92 s on 4 vCPUs (Intel Xeon).", "Our DFT code, r²SCAN DFPT Γ-point phonons with their ground state (4 atoms, 500 k-points): 17 s on 16 vCPUs (Intel Xeon).", "pydefect, finite-size charge corrections, 12 runs: 2 to 3 s each on 4 vCPUs (AMD EPYC), summing to 33 s.", "Its runs, timed or not, include those on the perfect crystal, and the semilocal search for the defect's structures."]}}